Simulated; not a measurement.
{"formula": "Cs2NaPuCl6", "space_group": "Fm-3m", "property": "electric field gradients and quadrupole couplings", "method": {"name": "r²SCAN+U (U = 1 eV on Pu)", "program": "dft", "known_error": "In our tests on 74 crystals, none a known magnet or with a U, 83 quadrupole couplings lay typically 10% from the measured ones, but small ones can be far off, and in four salts with nearly degenerate d orbitals Fe's Mössbauer splittings were mostly 1.6 to 3 times too large."}, "notes": ["The gradients are for atoms at rest. Vzz is the tensor's principal value of largest size. A coupling is the size of eQVzz/h, for the isotope's tabulated quadrupole moment Q (Stone, IAEA, INDC(NDS)-0833, 2021).", "Spin–orbit coupling is left out, which can move the gradients at and beside Pu. In our tests it moved some heavy elements' by next to nothing, and Bi's in Bi₂Se₃ by over half.", "The remaining notes are on the crystal's structure and ground state.", "With spin–orbit coupling a gap in r²SCAN+U is usually too narrow, so it needn't be nearer the real one than the gap without.", "r²SCAN+U can choose the wrong magnetic order, or give one to a crystal that really has none."], "caution": "The crystal's structure or ground state is in some doubt; see the notes after the results.", "structure": {"cell": {"a": 10.902}, "sites": [["Cs", "8c", 0.25, 0.25, 0.25], ["Na", "4a", 0, 0, 0], ["Pu", "4b", 0.5, 0.5, 0.5], ["Cl", "24e", 0.2512, 0, 0]], "relaxed_in": "r²SCAN+U (U = 1 eV on Pu)", "starting_structure": "a calculated one from the Alexandria database"}, "values": {"sites": {"Cs": {"Vzz_1e21_V_per_m2": 0.033, "asymmetry": 0.0, "isotope": "133Cs", "quadrupole_coupling_size_MHz": 0.0028, "highest_NQR_line_MHz": 0.0006}, "Na": {"Vzz_1e21_V_per_m2": -0.077, "asymmetry": 0.0, "isotope": "23Na", "quadrupole_coupling_size_MHz": 0.194, "highest_NQR_line_MHz": 0.097}, "Pu": {"Vzz_1e21_V_per_m2": null}, "Cl": {"Vzz_1e21_V_per_m2": 3.32, "asymmetry": 0.04, "Vzz_axis": "along ⟨100⟩ (along its bonds to Na and Pu)", "isotope": "35Cl", "quadrupole_coupling_size_MHz": 6.55, "highest_NQR_line_MHz": 3.28}}}, "ground_state": {"method": "r²SCAN+U", "program": "dft", "energy_above_hull_meV_per_atom": 0, "magnetic_order": "ferromagnetic", "kind_of_order_is_decided_in_this_method": false}, "notes_on_the_results": {"notes": ["In 10²¹ V/m², Vzz comes out as +4.45 (asymmetry 0.00) at Pu. That isn't given as a value, since the f shell may be partly filled, and this calculation can't be relied on for which of its orbitals are filled.", "Among the atoms of Cl, Vzz lies along 3 different directions.", "By Löwdin's projections, Cl's p orbital along the axis of Vzz holds 1.79 electrons, and the two across it 1.85 each on average. These counts move charge from anions to cations, so they compare only between sites with like neighbours, and to about 0.03 electron. In our tests an imbalance of under 0.2 electron followed the gradient poorly.", "The gradients are those of the magnetic state, whose order, uneven filling of the orbitals or slight distortion can give a site a gradient or an asymmetry that the structure's symmetry forbids. Where it makes a site's atoms differ, the largest is given. Vzz runs from +2.11 to +3.32 at Cl. An NQR line leaves out the hyperfine field of that order, which would split it.", "The remaining notes are on the crystal's structure and ground state.", "The ground state's moments on plutonium are the spins alone, without the orbital moments that spin–orbit coupling brings. The real moments on plutonium, and their order, may be quite different, or they may vanish.", "The magnetic order is undecided, since the lowest states are too close to rank with confidence. The spins lie 7.7 Å or more apart and hardly couple, so they would be paramagnetic at all but the lowest temperatures.", "An order of the f orbitals strains the crystal by up to 0.2%, which is averaged out in the structure that is given.", "The electrons with a U may settle in several states, and this is the lowest that a search found in this cell."]}, "run_times": {"this_property": ["r²SCAN+U single point with electric field gradients (10 atoms, 128 k-points, spin-polarised): 69 s on 4 vCPUs (Intel Xeon).", "r²SCAN+U single point (10 atoms, 128 k-points, spin-polarised): 84 s on 4 vCPUs (Intel Xeon).", "Together these used 10 vCPU-minutes."]}}